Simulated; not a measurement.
{"case": "Se in place of As at the interface of Au(001) on GaAs(001)", "method": "The results below are calculated by density functional theory, and not measured. Each follows the name of its functional. The learned potential PET-MAD relaxed 54 starting structures. From its lowest and displacements of the best, r²SCAN in our DFT code (PAW, 500 eV, Gaussian smearing of 0.1 eV) relaxed 12 to 0.02 eV/Å on a shifted 3×3 k-mesh, and gave the listed sites' values on 5×5. The slab has a dipole correction. Its two ends are held, at the distance that PET-MAD's relaxation or else the clean cell gave, unless r²SCAN's stress across it was over 0.3 GPa and so reset that. HSE06, also in our DFT code, ran on the whole cell at r²SCAN's structures. Its value is its difference from r²SCAN on 2×2, added to r²SCAN's. Taking that on 2×2 with another shift instead moves the energies and shifts that are given by up to 0.03 eV. For 3 of HSE06's sites our DFT code warned that a state with a gap or unpaired electrons might lie lower, which wasn't pursued. Band edges are the bulk crystal's in the same functional, placed in the cell by the potential at its atoms. For the lower density, only each region's lowest site, and any undistorted rival of a distorted one, were relaxed again by r²SCAN in a wider cell, with spin where they had it and values on 3×3. The meshes leave a change of under about 0.03 eV between the densities unresolved. A site has spin only where a moment is given. Nothing has spin–orbit coupling.", "check_against_measurements": "Too few measurements were found to check this method on compounds: r²SCAN missed 5 measured shifts of the barrier, all but one by hydrogen at an unknown density, by 0.06 eV (root mean square), against 0.14 eV for guessing no change. At contacts on Si and Ge the same method failed its checks of both segregation energies and shifts. No measurement tested a segregation or partition energy at a contact on a compound, which site is lowest, the barriers themselves, or any value in HSE06 or at the lower density.", "numerical_checks": "In 24 cases at contacts, r²SCAN single points in VASP came within 0.08 eV of our DFT code's for one segregation energy each and any shift, and a finer k-mesh moved those by up to 0.04 eV. A longer search found no lower site for that energy but for a form of Se in Si that only a dense sheet can take. A slab thinner by a fifth moved four dopants' energies at one contact by up to 0.07 eV from the semiconductor's interior and 0.13 eV from the metal's.", "limits": "This is one ordered interface at 0 K, with one dopant atom in each cell. It has no steps, dislocations, vacancies, clusters or second phases, which can dominate a real sample, and nothing tests whether so much of the dopant would dissolve.", "interface": "Calculated figures here are r²SCAN's, unless another method is named. Au (fcc, space group Fm-3m, with a = 4.12 Å before straining) is laid with its (001) face on GaAs(001), and its [1 0 0] direction along the semiconductor's [1 1 0]. The semiconductor has r²SCAN's own lattice, and the contact is strained to fit it, by −2.8% both along that direction and across it. That leaves it under a mean compression of 1.8 GPa, which a relaxed film lacks. That stress raises a dopant's energy inside the contact by about 0.06 eV for each 5 Å³ that it adds, and does the opposite for one that shrinks the crystal. This orientation was picked because it fits a small cell, and needn't be the one in which a real film grows. The GaAs ends in a plane of 4 Ga. The next plane has 8 Au, and the one over it 8 Au. The bonds from the semiconductor to the contact, up to 1.2 times the sum of the covalent radii, are 16 Ga–Au of 2.57 to 2.83 Å. The slab has 30 Å of the semiconductor under 15 Å of the contact. The contact's far face is held on the strained crystal's sites, and is bare. Hydrogen closes 6 of the 8 bonds of the semiconductor's far face, and lone pairs fill the rest. The learned potential PET-MAD searched over where each crystal ends and how the two lie, with single atoms of Au added or removed, and r²SCAN relaxed 10 of its lowest structures. The lowest of those was taken, with chemical potentials in the middle of their range. Short anneals with that potential then found no lower arrangement of the same atoms. The search may have missed a lower structure, and kept only abrupt ones, so any mixing or further reaction of the two crystals is left out. The structure wasn't compared with a measured one.", "definitions": "The segregation energy is that of the cell with Se on the lowest site found at the interface, less that with it on the lowest found in one side's interior, both in place of As. It is negative where the dopant prefers the interface, which reaches from about 5.4 Å under the boundary to 4.3 Å over it. The boundary is the height at which GaAs, below, meets Au. The energies in sites count from that lowest site at the interface. Every cell is neutral and has one dopant, so in an interior too the dopants form a sheet. Its carriers can pass to the other side, 1 to 2 nm away, so that reference isn't a bulk crystal's at a set Fermi level. The shift is the doped cell's barrier for electrons less the clean cell's, from the electrostatic potential at the deep atoms of each side, so that it includes any band bending in the first 1 to 2 nm. The barrier for holes changes by as much the other way. A barrier lies between the Fermi level and a band edge of bulk GaAs, and is negative where the Fermi level is in that band. It wasn't tried in place of Ga or Au or as an interstitial, where it may lie lower.", "warnings": ["HSE06 had a coarse k-mesh here, on which other contacts' shifts were up to about 0.1 eV off.", "Inside GaAs the dopant trades some charge with Au, which lowers that reference by an amount that depends on its depth and density.", "Some of these results are doubtful; see the notes after them."], "dopant_density_in_1e14_per_cm2": 1.56, "segregation_energy_eV": {"from the interior of GaAs": {"r2SCAN": -0.95, "HSE06": -1.01}}, "electron_barrier_shift_eV": {"r2SCAN": -0.31, "HSE06": -0.35}, "lowest_site_at_the_interface": {"relaxed_in": "r2SCAN", "place": "the second atomic layer of GaAs", "sort": "in place of As", "height_over_the_boundary_A": -2.5, "neighbours": "4 Ga at 2.51 to 2.67 Å", "replaces_atom": 81}, "barriers_eV": {"r2SCAN": {"clean": {"for electrons": 0.6, "for holes": 0.36}, "doped": {"for electrons": 0.29, "for holes": 0.67}}, "HSE06": {"clean": {"for electrons": 0.84, "for holes": 0.51}, "doped": {"for electrons": 0.49, "for holes": 0.86}}}, "at_a_lower_density_in_r2SCAN": {"dopant_density_in_1e14_per_cm2": 0.78, "segregation_energy_eV": {"from the interior of GaAs": -0.76}, "electron_barrier_shift_eV": -0.14, "neighbours_at_the_interface": "4 Ga at 2.51 to 2.64 Å"}, "sites": [{"relaxed_in": "r2SCAN", "place": "the interior of GaAs", "sort": "in place of As", "height_over_the_boundary_A": -16.5, "neighbours": "4 Ga at 2.56 to 2.57 Å", "replaces_atom": 38, "counts_as_the_interface": false, "energy_eV": {"r2SCAN": 0.95, "HSE06": 1.01}, "raises_the_upper_ends_levels_against_the_lowers_by_eV": {"r2SCAN": 1.2}}, {"relaxed_in": "r2SCAN", "place": "the eighth atomic layer of GaAs", "sort": "in place of As", "height_over_the_boundary_A": -10.9, "neighbours": "4 Ga at 2.54 to 2.58 Å", "replaces_atom": 42, "counts_as_the_interface": false, "energy_eV": {"r2SCAN": 0.75}, "raises_the_upper_ends_levels_against_the_lowers_by_eV": {"r2SCAN": 1.13}}, {"relaxed_in": "r2SCAN", "place": "the fourth atomic layer of GaAs", "sort": "in place of As", "height_over_the_boundary_A": -5.3, "neighbours": "4 Ga at 2.53 to 2.60 Å", "replaces_atom": 79, "counts_as_the_interface": true, "energy_eV": {"r2SCAN": 0.31, "HSE06": 0.29}, "electron_barrier_shift_eV": {"r2SCAN": -0.77, "HSE06": -0.86}}, {"relaxed_in": "r2SCAN", "place": "the second atomic layer of GaAs", "sort": "in place of As", "height_over_the_boundary_A": -2.5, "neighbours": "4 Ga at 2.51 to 2.67 Å", "replaces_atom": 81, "counts_as_the_interface": true, "energy_eV": {"r2SCAN": 0.0, "HSE06": 0.0}, "electron_barrier_shift_eV": {"r2SCAN": -0.31, "HSE06": -0.35}}], "change_in_an_electrons_potential_energy": {"about": "In r²SCAN, with the dopant on that lowest site: the median over the other atoms in slices of 4 Å, against the deep atoms of GaAs.", "height_over_the_boundary_A": [-30, -27, -22, -18, -14, -10, -6, -2, 2, 6, 11, 14, 16], "eV": [0.0, 0.0, 0.0, 0.0, 0.0, 0.0, 0.0, 0.09, 0.29, 0.31, 0.31, 0.31, 0.3]}, "structures": {"about": "Cartesian positions in Å, both relaxed in r²SCAN. The doped one has the lowest site at the interface, and began from PET-MAD's relaxed structure. Atoms count from 1.", "cell": [[8.0141, 0.0, 0.0], [0.0, 8.0141, 0.0], [0.0, 0.0, 60.9699]], "boundary_z": 38.3, "held_atoms": [1, 2, 8, 9, 15, 16, 22, 23, 29, 30, 31, 32, 33, 34, 129, 130, 133, 134, 137, 138, 141, 142, 145, 146, 149, 150, 153, 154, 157, 158], "clean": ["As 2.002 0.054 7.325", "Ga 4.181 4.024 8.930", "As 4.007 6.022 10.343", "Ga 6.010 1.982 11.761", "As 6.010 4.006 13.163", "Ga 0.009 0.000 14.596", "As 0.000 2.004 16.013", "As 2.003 3.873 7.712", "Ga 3.833 0.016 8.931", "As 4.007 2.015 10.343", "Ga 6.010 6.030 11.763", "As 6.010 0.000 13.194", "Ga 8.005 4.007 14.596", "As 0.000 6.011 16.013", "As 6.010 7.877 7.713", "Ga 7.840 4.024 8.930", "As 0.000 6.022 10.344", "Ga 2.003 2.022 11.762", "As 2.003 4.006 13.194", "Ga 3.998 0.000 14.596", "As 4.007 2.004 16.013", "As 6.011 4.055 7.324", "Ga 0.173 0.016 8.931", "As 0.000 2.015 10.343", "Ga 2.003 5.989 11.761", "As 2.003 8.013 13.163", "Ga 4.016 4.007 14.596", "As 4.007 6.011 16.013", "H 2.001 6.561 7.197", "H 2.002 4.654 6.429", "H 2.003 2.505 7.078", "H 6.011 6.508 7.080", "H 6.011 0.641 6.428", "H 6.010 2.547 7.205", "Ga 2.003 6.008 17.431", "As 2.003 0.000 18.847", "Ga 4.008 4.007 20.266", "As 4.007 6.011 21.684", "Ga 6.011 2.003 23.102", "As 6.011 4.007 24.519", "Ga 0.001 0.000 25.937", "As 0.001 2.003 27.355", "Ga 2.004 6.010 28.773", "As 2.004 -0.001 30.191", "Ga 4.008 4.006 31.610", "Ga 2.003 2.006 17.431", "As 2.004 4.007 18.851", "Ga 4.006 0.000 20.266", "As 4.007 2.003 21.684", "Ga 6.011 6.011 23.102", "As 6.011 0.000 24.520", "Ga 0.000 4.007 25.937", "As 0.001 6.010 27.355", "Ga 2.004 2.003 28.773", "As 2.004 4.006 30.191", "Ga 4.008 -0.001 31.610", "Ga 6.010 6.013 17.431", "As 6.011 0.000 18.851", "Ga 8.013 4.007 20.266", "As 0.000 6.011 21.684", "Ga 2.004 2.004 23.102", "As 2.004 4.007 24.520", "Ga 4.007 0.000 25.937", "As 4.008 2.003 27.355", "Ga 6.011 6.010 28.773", "As 6.011 -0.001 30.191", "Ga 0.001 4.006 31.610", "Ga 6.010 2.001 17.431", "As 6.011 4.007 18.847", "Ga 0.001 0.000 20.266", "As 0.000 2.003 21.684", "Ga 2.004 6.010 23.102", "As 2.004 0.000 24.519", "Ga 4.008 4.007 25.937", "As 4.008 6.010 27.355", "Ga 6.011 2.003 28.773", "As 6.011 4.006 30.191", "Ga 0.001 -0.001 31.610", "As 4.008 6.010 33.026", "Ga 6.011 2.003 34.445", "As 6.012 4.006 35.867", "Ga 0.001 -0.001 37.351", "Au 2.005 6.009 41.443", "Au 0.002 6.008 43.609", "Au 6.013 6.006 45.769", "Au 0.002 4.005 41.395", "Au 6.013 4.004 43.588", "Au 4.010 4.002 45.781", "Au 4.009 2.002 38.977", "Au 2.005 4.005 39.336", "As 4.008 2.003 33.026", "Ga 6.011 6.010 34.445", "As 6.012 -0.001 35.867", "Ga 0.001 4.006 37.351", "Au 2.005 2.002 41.443", "Au 0.002 2.001 43.609", "Au 6.013 1.999 45.769", "Au 0.002 -0.002 41.394", "Au 6.013 8.011 43.588", "Au 4.010 8.010 45.781", "Au 4.008 6.009 38.977", "Au 2.005 -0.001 39.336", "As 0.001 6.010 33.026", "Ga 2.004 2.003 34.445", "As 2.005 4.006 35.867", "Ga 4.008 -0.001 37.351", "Au 6.012 6.009 41.443", "Au 4.009 6.008 43.609", "Au 2.006 6.006 45.769", "Au 4.009 4.005 41.395", "Au 2.006 4.004 43.588", "Au 0.003 4.002 45.781", "Au 0.001 2.002 38.977", "Au 6.012 4.006 39.336", "As 0.001 2.003 33.026", "Ga 2.004 6.010 34.445", "As 2.005 -0.001 35.867", "Ga 4.008 4.006 37.351", "Au 6.012 2.002 41.443", "Au 4.009 2.001 43.609", "Au 2.006 1.999 45.769", "Au 4.009 -0.002 41.395", "Au 2.006 8.011 43.588", "Au 0.003 8.010 45.781", "Au 0.002 6.009 38.977", "Au 6.012 -0.002 39.336", "Au 0.004 6.004 47.958", "Au 6.015 6.003 50.132", "Au 4.014 6.002 52.306", "Au 2.021 6.002 54.470", "Au 6.014 4.000 47.972", "Au 4.012 3.999 50.143", "Au 2.011 3.998 52.306", "Au 0.017 3.998 54.470", "Au 0.004 1.997 47.958", "Au 6.015 1.995 50.132", "Au 4.014 1.995 52.306", "Au 2.021 1.995 54.470", "Au 6.014 8.007 47.972", "Au 4.012 8.006 50.143", "Au 2.011 8.005 52.306", "Au 0.017 8.005 54.470", "Au 4.011 6.004 47.958", "Au 2.008 6.003 50.132", "Au 0.007 6.002 52.306", "Au 6.028 6.002 54.470", "Au 2.007 4.000 47.972", "Au 0.005 3.999 50.143", "Au 6.018 3.998 52.306", "Au 4.024 3.998 54.470", "Au 4.011 1.997 47.958", "Au 2.008 1.995 50.132", "Au 0.007 1.995 52.306", "Au 6.028 1.995 54.470", "Au 2.007 8.007 47.972", "Au 0.005 8.006 50.143", "Au 6.018 8.005 52.306", "Au 4.024 8.005 54.470"], "doped": ["As 2.002 0.054 7.229", "Ga 4.181 4.024 8.834", "As 4.007 6.022 10.247", "Ga 6.010 1.982 11.664", "As 6.010 4.005 13.066", "Ga 0.008 -0.001 14.498", "As -0.001 2.003 15.916", "As 2.003 3.873 7.616", "Ga 3.833 0.016 8.835", "As 4.006 2.015 10.247", "Ga 6.010 6.029 11.666", "As 6.010 -0.001 13.097", "Ga 8.004 4.006 14.498", "As -0.001 6.010 15.915", "As 6.010 7.877 7.617", "Ga 7.840 4.024 8.835", "As -0.001 6.022 10.248", "Ga 2.003 2.022 11.665", "As 2.003 4.006 13.097", "Ga 3.997 -0.001 14.498", "As 4.006 2.003 15.916", "As 6.011 4.055 7.228", "Ga 0.173 0.016 8.836", "As -0.001 2.015 10.247", "Ga 2.003 5.988 11.665", "As 2.003 8.012 13.066", "Ga 4.015 4.006 14.499", "As 4.006 6.010 15.916", "H 2.001 6.561 7.101", "H 2.002 4.654 6.333", "H 2.003 2.505 6.982", "H 6.011 6.508 6.985", "H 6.011 0.641 6.332", "H 6.010 2.547 7.109", "Ga 2.002 6.007 17.333", "As 2.002 -0.001 18.748", "Ga 4.007 4.005 20.167", "As 4.006 6.009 21.585", "Ga 6.009 2.001 23.002", "As 6.009 4.005 24.419", "Ga -0.001 -0.003 25.836", "As -0.002 2.000 27.254", "Ga 2.002 6.007 28.671", "As 2.002 -0.004 30.089", "Ga 4.008 4.004 31.504", "Ga 2.003 2.005 17.333", "As 2.002 4.006 18.752", "Ga 4.005 -0.002 20.167", "As 4.006 2.002 21.585", "Ga 6.009 6.009 23.002", "As 6.009 -0.002 24.419", "Ga -0.002 4.004 25.837", "As -0.002 6.008 27.254", "Ga 2.002 2.000 28.671", "As 2.002 4.003 30.088", "Ga 4.003 -0.003 31.511", "Ga 6.010 6.012 17.333", "As 6.009 -0.001 18.752", "Ga 8.012 4.005 20.167", "As -0.001 6.009 21.585", "Ga 2.002 2.002 23.002", "As 2.002 4.005 24.420", "Ga 4.005 -0.003 25.836", "As 4.005 2.000 27.254", "Ga 6.009 6.009 28.671", "As 6.008 -0.003 30.092", "Ga -0.004 4.004 31.504", "Ga 6.010 2.000 17.333", "As 6.009 4.006 18.748", "Ga 0.000 -0.002 20.167", "As -0.001 2.002 21.585", "Ga 2.002 6.008 23.002", "As 2.002 -0.002 24.418", "Ga 4.006 4.004 25.837", "As 4.005 6.008 27.254", "Ga 6.009 1.998 28.672", "As 6.009 4.004 30.086", "Ga 0.000 -0.004 31.509", "As 3.989 6.003 32.924", "Ga 6.008 1.928 34.299", "Se 6.010 4.002 35.719", "Ga 0.018 -0.005 37.309", "Au 2.011 6.008 41.438", "Au 0.005 6.005 43.599", "Au 6.016 6.006 45.763", "Au -0.014 4.002 41.392", "Au 6.017 4.001 43.591", "Au 4.012 4.001 45.787", "Au 4.021 1.984 38.927", "Au 2.010 4.000 39.392", "As 3.988 2.004 32.925", "Ga 6.008 6.078 34.299", "As 6.011 -0.004 35.818", "Ga 0.078 4.003 37.388", "Au 2.012 1.997 41.441", "Au 0.005 1.998 43.598", "Au 6.016 1.995 45.763", "Au 0.002 -0.005 41.377", "Au 6.017 8.009 43.572", "Au 4.012 8.008 45.776", "Au 4.017 6.022 38.925", "Au 2.011 -0.002 39.332", "As 0.015 6.003 32.925", "Ga 2.001 1.991 34.379", "As 2.003 4.002 35.783", "Ga 3.992 -0.004 37.309", "Au 6.018 6.002 41.413", "Au 4.015 6.005 43.598", "Au 2.009 6.006 45.761", "Au 4.036 4.002 41.391", "Au 2.010 4.002 43.585", "Au 0.006 4.000 45.787", "Au 0.000 1.983 38.927", "Au 6.018 4.004 39.273", "As 0.015 2.004 32.924", "Ga 2.002 6.013 34.378", "As 2.004 -0.005 35.797", "Ga 3.934 4.003 37.385", "Au 6.018 2.002 41.411", "Au 4.015 1.998 43.599", "Au 2.009 1.995 45.762", "Au 4.021 -0.005 41.378", "Au 2.010 8.008 43.576", "Au 0.007 8.008 45.776", "Au 0.005 6.022 38.928", "Au 6.017 -0.006 39.318", "Au 0.005 6.004 47.956", "Au 6.016 6.003 50.134", "Au 4.014 6.002 52.306", "Au 2.021 6.002 54.470", "Au 6.015 3.999 47.970", "Au 4.013 3.999 50.143", "Au 2.011 3.998 52.306", "Au 0.017 3.998 54.470", "Au 0.005 1.995 47.956", "Au 6.016 1.995 50.133", "Au 4.014 1.995 52.306", "Au 2.021 1.995 54.470", "Au 6.015 8.007 47.965", "Au 4.013 8.006 50.141", "Au 2.011 8.005 52.306", "Au 0.017 8.005 54.470", "Au 4.012 6.004 47.955", "Au 2.009 6.002 50.132", "Au 0.007 6.002 52.306", "Au 6.028 6.002 54.470", "Au 2.009 3.999 47.970", "Au 0.004 3.999 50.143", "Au 6.018 3.998 52.306", "Au 4.024 3.998 54.470", "Au 4.012 1.995 47.956", "Au 2.009 1.995 50.132", "Au 0.007 1.995 52.306", "Au 6.028 1.995 54.470", "Au 2.009 8.006 47.969", "Au 0.005 8.006 50.141", "Au 6.018 8.005 52.306", "Au 4.024 8.005 54.470"]}, "notes_on_the_results": {"warnings": ["On some of the other sites r²SCAN's Fermi level reaches a band edge, which limits their shifts.", "In r²SCAN a site about halfway to the interior of GaAs differs from the like site there by −0.21 eV, so that reference depends on its depth or its neighbours.", "In r²SCAN the segregation energy from GaAs changes by +0.19 eV at the lower density, so the main value isn't a lone dopant's."]}, "run_times": ["r²SCAN relaxation in our DFT code, 14 runs (158 atoms): 329 to 1,314 s each on 16 vCPUs (AMD EPYC).", "search of the dopant's sites with the learned potential PET-MAD (158 atoms): 111 s on 16 vCPUs (Intel Xeon).", "r²SCAN single point in our DFT code, 11 runs (158 to 316 atoms): 369 to 1,001 s each on 32 vCPUs (AMD EPYC).", "HSE06 single point in our DFT code, 8 runs (158 atoms): 279 to 432 s each on 32 vCPUs (AMD EPYC, Intel Xeon).", "r²SCAN single point in our DFT code, 8 runs (158 atoms): 125 to 241 s each on 16 vCPUs (AMD EPYC).", "r²SCAN relaxation in our DFT code, 6 runs (316 atoms): 314 to 727 s each on 32 vCPUs (AMD EPYC).", "r²SCAN band edges of a bulk crystal in our DFT code, 2 runs (2 atoms): 5 to 7 s each on 16 vCPUs (AMD EPYC).", "HSE06 band edges of a bulk crystal in our DFT code (2 atoms): 8 s on 16 vCPUs (AMD EPYC)."]}